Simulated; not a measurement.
{"formula": "Ba2GdNpO6", "space_group": "Fm-3m", "property": "Mössbauer parameters", "of": {"nucleus": "237Np"}, "method": {"name": "r²SCAN", "program": "dft", "known_error": "In our tests its isomer shifts missed 6 measured ones by 6 mm/s on average, of a range of 92."}, "notes": ["The parameters are for atoms at rest. They are calculated with harder PAW data than usual. Velocities are for the γ ray of 59.54 keV. They are calculated without the U, on the structure and in the magnetic order that r²SCAN+U gave. The coupling is eQVzz, for the ground level's tabulated quadrupole moment Q of +3886 mb (Stone, IAEA, INDC(NDS)-0833, 2021).", "The isomer shift is against NpAl₂, from the density at the nucleus by a straight line that is fitted to the measured shifts of 6 sites. So few sites, of which only one is in a metal, make the known error itself unsure. The one of Np(VI) was missed by 16 mm/s when it was left out of the fit. We haven't compared this nucleus's calculated couplings with measured ones.", "Spin–orbit coupling is left out, which can move the gradients at and beside Gd and Np. In our tests it moved some heavy elements' by next to nothing, and Bi's in Bi₂Se₃ by over half.", "The gradients are those of the magnetic state, whose order, uneven filling of the orbitals or slight distortion can give a site a gradient or an asymmetry that the structure's symmetry forbids.", "The remaining notes are on the crystal's structure and ground state.", "The ground state's moments on neptunium are the spins alone, without the orbital moments that spin–orbit coupling brings. The real moments on neptunium, and their order, may be quite different, or they may vanish.", "With spin–orbit coupling a gap in r²SCAN+U is usually too narrow, so it needn't be nearer the real one than the gap without.", "r²SCAN+U can choose the wrong magnetic order, or give one to a crystal that really has none."], "caution": "The crystal's structure or ground state is in some doubt; see the notes after the results.", "values": {"sites": {"Np": {"isomer_shift_mm_per_s": -41, "quadrupole_coupling_mm_per_s": null}}}, "structure": {"cell": {"a": 8.784}, "sites": [["Ba", "8c", 0.25, 0.25, 0.25], ["Gd", "4a", 0, 0, 0], ["Np", "4b", 0.5, 0.5, 0.5], ["O", "24e", 0.2571, 0, 0]], "relaxed_in": "r²SCAN+U (U = 1 eV on Np)", "starting_structure": "a guess, made by putting other elements into another crystal's structure, and relaxing or resizing it with learned potentials"}, "ground_state": {"method": "r²SCAN+U", "program": "dft", "energy_above_hull_meV_per_atom": 3, "magnetic_order": "ferromagnetic", "kind_of_order_is_decided_in_this_method": false}, "notes_on_the_results": {"notes": ["At Np the calculation gives a quadrupole coupling eQVzz of +9.28 mm/s, from Vzz = +4.74 along ⟨111⟩ and η = 0, with Vzz in 10²¹ V/m².", "No quadrupole coupling is given as a value, since the f shell may be partly filled, and this calculation can't be relied on for which of its orbitals are filled.", "No hyperfine field is given, since at Np it usually comes mostly from the 5f electrons' orbital moment, which needs spin–orbit coupling.", "The structure's symmetry would allow no gradient at Np, but the ordered orbitals break that symmetry.", "The remaining notes are on the crystal's structure and ground state.", "The magnetic order is undecided, since the lowest states are too close to rank with confidence.", "The gap depends on the order: in r²SCAN+U and on the same k-points, another state, with opposed spins and no net moment, has a gap that is 0.21 eV wider.", "An order of the f orbitals strains the crystal by up to 0.3% and shifts atoms by up to 0.04 Å, which is averaged out in the structure that is given.", "The electrons with a U may settle in several states, and this is the lowest that a search found in this cell."]}, "run_times": {"this_property": ["r²SCAN single point, 2 runs (10 atoms, spin-polarised): 29 s (4×4×4 k-mesh) and 85 s (6×6×6 k-mesh) on 4 vCPUs (Intel Xeon).", "r²SCAN single point with electric field gradients (10 atoms, 6×6×6 k-mesh, spin-polarised, 800 eV cutoff): 2.9 min on 4 vCPUs (Intel Xeon).", "Together these used 19 vCPU-minutes."]}}